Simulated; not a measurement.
{"formula": "Y5Bi4Te", "space_group": "Immm", "property": "plasma frequency and Fermi velocity", "method": {"name": "r²SCAN+rVV10", "program": "The DFT code and BoltzTraP2 26.3.1", "known_error": "In our tests on 28 metals, its plasma frequencies missed the measured ones by 13% in the median and were mostly too high, most of all in the magnets Fe and FeSn, at 1.7 and 2.6 times the measured."}, "notes": ["BoltzTraP2 interpolated the bands from 850 irreducible k-points. The sums over the Fermi surface are at 300 K, without spin–orbit coupling. The plasma frequency is Drude's, unscreened. All electrons are taken to have one mean free path λ, which isn't calculated. Correlations that make electrons heavier are left out."], "structure": {"cell": {"a": 4.433, "b": 6.266, "c": 22.128}, "sites": [["Y", "2a", 0, 0, 0], ["Y", "4i", 0, 0, 0.1998], ["Y", "4i", 0, 0, 0.3981], ["Bi", "4j", 0.5, 0, 0.0992], ["Bi", "4j", 0.5, 0, 0.3003], ["Te", "2d", 0.5, 0, 0.5]], "relaxed_in": "r²SCAN+rVV10", "starting_structure": "a calculated one from the Alexandria database"}, "values": {"plasma_frequency_eV": 3.01, "rms_fermi_velocity_1e5_m_per_s": 6.71, "resistivity_times_mean_free_path_1e-16_ohm_m2": 37.6, "lowest_plasma_frequency_eV": 2.85, "highest_plasma_frequency_eV": 3.17, "resistivity_times_mean_free_path_along_best_axis_1e-16_ohm_m2": 34.7, "resistivity_times_mean_free_path_along_worst_axis_1e-16_ohm_m2": 40.8}, "ground_state": {"method": "r²SCAN+rVV10", "program": "dft", "energy_above_hull_meV_per_atom": 4, "magnetic_order": "none"}, "notes_on_the_results": {"notes": ["The plasma frequency is 3.17 eV along b, 3.01 along a and 2.85 along c, with a root mean square of 3.01. On their own k-mesh, these sums have 0.24 states per eV and atom at the Fermi level.", "The resistivity times λ is 34.7 × 10⁻¹⁶ Ω m² along b, 37.7 along a and 40.8 along c, with a harmonic mean of 37.6."]}, "run_times": {"this_property": ["r²SCAN+rVV10 single point with band energies, 7 runs (10 atoms, 200 k-points): from 8 s (bands at 59 k-points) to 32 s (bands at 850 k-points) on 16 vCPUs (AMD EPYC), summing to 2.7 min.", "BoltzTraP2, band interpolation and Boltzmann transport, 4 runs (10 atoms, 7 bands): from 4 s (59 irreducible k-points) to 6 s (850 irreducible k-points) on 4 vCPUs (AMD EPYC), summing to 19 s.", "Together these used 44 vCPU-minutes."]}}